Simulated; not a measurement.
{"material": "ZrCu₅ on AlGaN₂(0001)", "family": "contacts to nitride semiconductors", "design": {"semiconductor": "AlGaN2", "face": "(0001)", "contact": "ZrCu5"}, "name": "ZrCu₅ on AlGaN₂(0001)", "semiconductor": "AlGaN2", "semiconductor_face": "(0001)", "contact": "ZrCu5", "contact_structure": "relaxed from COD 1524372", "contact_space_group": "F-43m", "spin": "none, so any magnetic order is left out", "terminating_element": null, "segregated_element": null, "method": "Periodic cells of alternating semiconductor and contact, each with two interfaces and its own orientation of the contact, which takes the strain. The learned potential PET-MAD chose each cell's endings and arrangement. Our DFT code then relaxed all but the semiconductor's middle in r²SCAN (PAW, 480 eV). A barrier joins r²SCAN's Fermi level to the bulk's HSE06 band edges through the electrostatic potential in that middle, with spin–orbit coupling in the valence edge. It is the named face's, and the interface energy is the mean of that face's and the opposite one's. The interface energy is against the bulk semiconductor and the strained contact, whose strain energy is the learned potential's, at the chemical potentials given, which are in the middle of any range that is left free, and against the pure element for any added atoms. That with no reservoir has each cell at the potentials that favour it least, of those that the two crystals allow with the difference between the two mixed elements held as given. A relaxation has settled once its forces are under 0.12 eV/Å and the next step promises under 0.03 eV, or once they are under 0.35 eV/Å and two steps have gained under 0.03 eV.", "check_against_measurements": {"summary": "This method failed its comparison with measurements on such contacts. Against published electron barriers of 13 contacts on GaN and AlN, it was 1.16 eV off (root mean square), though studies of n-type and p-type layers differ by more than that among themselves. Within one study, the difference between two contacts was 1.00 eV off, which is worse than the 0.42 eV of predicting none. AlGaN₂, BN, most compounds and interface energies are unchecked. That comparison came before the search was made to favour stoichiometric faces, and a rerun of most of its cases was still worse than predicting none. The calculated gaps of GaN and AlN are 3.15 and 5.61 eV, against a measured 3.43 (Liu et al., MRS Proceedings) and 6.02 (Physical Review B 82, 075208, 2010). So these values are this method's, and aren't known to be a real contact's.", "properties": {}}, "notes": ["across this face the ordered alloy is a stack of pure planes, and each face is tried with only three of its four endings, so which parent compound's layer the contact meets, and a surplus of up to a plane, needn't be a preference", "on this polar face the barrier is rough, as the potential's slope in the semiconductor's middle is followed in a straight line to the face", "every interface is clean and at 0 K; the search lets the outer 3 to 4 Å of each crystal mix, which for a reactive metal can take up most or all of the contact, as that may be only 11 Å thick", "the search is short and can miss the lowest arrangement, and the barriers have no image lowering or band bending", "the k-mesh is shifted to leave out the zone's centre, so states at a band's very edge aren't sampled; a negative barrier means that the Fermi level lies in the band, and its size is rough", "VASP supplied the band edges' small steps from the k-mesh to the true extrema, and the spin–orbit shift", "the two mixed elements' chemical potentials differ as the energies of formation of AlN and GaN do, or as nearly as the contact allows", "in choosing the cells, any more or less N than a stoichiometric face has was priced at whichever end of the semiconductor's range of chemical potentials favours it least", "AlGaN₂ is an ordered crystal, which stands for the alloy with equal parts", "the search could add or remove outer atoms, so the element that meets the contact needn't be the one that usually ends this face"], "electron_barrier_eV": 1.56, "hole_barrier_eV": 2.63, "hse06_band_gap_eV": 4.18, "interface_energy_J_per_m2": 0.71, "interface_energy_with_no_reservoir_J_per_m2": 1.1, "values_are": "means over the cells", "cells_without_a_result": 0, "barrier_standard_error_eV": 0.21, "barrier_standard_error_is": "from these cells' scatter", "chemical_potentials_against_the_elements_eV": {"Al": -2.6, "Ga": -0.65, "N": -0.65, "Zr": -0.41, "Cu": -0.08}, "cells": [{"contact_face": "(111)", "contact_strains_percent": [-0.4, -0.4], "area_angstrom2": 60.0, "formula": "Al28Cu44Ga31N62Zr12", "electron_barrier_eV": 1.35, "hole_barrier_eV": 2.84, "interface_energy_J_per_m2": 0.62, "rough_electron_barrier_at_the_opposite_face_eV": 1.89, "k_mesh": [4, 4, 1], "largest_force_eV_per_angstrom": 0.024, "relaxation_settled": true, "thickest_mixed_layer_angstrom": 0.0, "contact_atoms": 56, "contact_atoms_over_3.6_angstrom_from_the_semiconductors": 35, "structure_from_the_learned_potential": {"lattice_angstrom": [[-1.573, 8.172, 0.0], [-6.291, -5.448, 0.0], [-2.194, -5.82, 35.292]], "species": ["Cu", "Cu", "Cu", "Cu", "Cu", "Cu", "Cu", "Cu", "Cu", "Cu", "Cu", "Cu", "Cu", "Cu", "Zr", "Zr", "Zr", "N", "N", "N", "N", "N", "N", "N", "Ga", "Ga", "Ga", "Ga", "Ga", "Ga", "N", "N", "N", "N", "N", "N", "N", "Al", "Al", "Al", "Al", "Al", "Al", "Al", "N", "N", "N", "N", "N", "N", "N", "Ga", "Ga", "Ga", "Ga", "Ga", "Ga", "Ga", "N", "N", "N", "N", "N", "N", "N", "Al", "Al", "Al", "Al", "Al", "Al", "Al", "N", "N", "N", "N", "N", "N", "N", "Ga", "Ga", "Ga", "Ga", "Ga", "Ga", "Ga", "N", "N", "N", "N", "N", "N", "N", "Al", "Al", "Al", "Al", "Al", "Al", "Al", "N", "N", "N", "N", "N", "N", "N", "Ga", "Ga", "Ga", "Ga", "Ga", "Ga", "Ga", "Al", "N", "N", "N", "N", "N", "N", "Al", "Al", "Al", "Al", "Al", "Al", "N", "N", "N", "N", "N", "N", "N", "Zr", "Ga", "Ga", "Ga", "Zr", "Ga", "Zr", "Cu", "Cu", "Cu", "Cu", "Cu", "Cu", "Cu", "Cu", "Cu", "Cu", "Cu", "Cu", "Cu", "Cu", "Cu", "Zr", "Zr", "Zr", "Cu", "Cu", "Cu", "Cu", "Cu", "Cu", "Cu", "Cu", "Cu", "Cu", "Cu", "Cu", "Cu", "Cu", "Cu", "Zr", "Zr", "Zr"], "cartesian_positions_angstrom": [[-6.143, 3.406, -14.687], [-2.891, -0.172, -14.355], [-5.253, -0.667, -14.365], [-3.764, 3.872, -14.433], [-1.389, 4.281, -14.347], [-2.908, 6.142, -14.324], [-4.534, 1.62, -14.354], [-6.036, -2.988, -14.302], [-0.534, 0.212, -14.087], [-3.707, -2.401, -13.331], [-6.818, 1.0, -13.304], [-2.171, 2.127, -13.222], [-2.936, 4.676, -12.411], [-4.139, 0.358, -12.391], [-6.122, 3.454, -12.052], [-6.365, -1.674, -11.948], [-1.555, -0.855, -11.443], [-7.676, 2.783, -10.718], [-4.794, -2.759, -10.718], [-3.218, 0.089, -10.665], [-3.142, 5.426, -10.598], [-1.51, 2.776, -10.608], [-4.785, 2.787, -10.555], [-6.28, -0.108, -10.502], [-3.143, 1.88, -9.963], [-4.692, 4.629, -9.82], [-6.29, 1.71, -9.811], [-4.595, -0.9, -9.799], [-6.357, -3.708, -9.776], [-1.654, 4.596, -9.741], [-3.146, 1.832, -7.986], [-4.728, 4.555, -7.915], [-6.288, 1.795, -7.909], [-4.704, -0.921, -7.903], [-6.289, -3.642, -7.891], [-1.586, 4.537, -7.855], [-1.566, -0.904, -7.827], [-3.081, -0.006, -7.343], [-4.709, 2.721, -7.337], [-1.617, 8.126, -7.307], [-3.157, 5.52, -7.295], [-1.596, 2.712, -7.304], [-6.284, -0.012, -7.29], [-4.716, -2.729, -7.288], [-4.72, -2.721, -5.425], [-6.291, -0.004, -5.427], [-3.16, 0.017, -5.44], [-4.717, 2.725, -5.456], [0.017, 0.005, -5.419], [-1.576, 2.716, -5.434], [-3.153, 5.437, -5.412], [-6.291, -3.636, -4.749], [-1.58, 4.537, -4.752], [-4.71, -0.9, -4.751], [-6.287, 1.82, -4.754], [-1.577, -0.901, -4.777], [-3.152, 1.815, -4.753], [-4.717, 4.535, -4.751], [-6.291, -3.632, -2.798], [-1.573, 4.54, -2.798], [-4.718, -0.908, -2.798], [-6.291, 1.816, -2.798], [-1.573, -0.908, -2.798], [-3.145, 1.816, -2.798], [-4.718, 4.54, -2.798], [-4.718, -2.724, -2.226], [-6.291, 0.0, -2.226], [-3.145, 0.0, -2.226], [-4.718, 2.724, -2.226], [0.0, 0.0, -2.226], [-1.573, 2.724, -2.226], [-3.145, 5.448, -2.226], [-4.718, -2.724, -0.334], [-6.291, 0.0, -0.334], [-3.145, 0.0, -0.334], [-4.718, 2.724, -0.334], [0.0, 0.0, -0.334], [-1.573, 2.724, -0.334], [-3.145, 5.448, -0.334], [-6.291, -3.632, 0.334], [-1.573, 4.54, 0.334], [-4.718, -0.908, 0.334], [-6.291, 1.816, 0.334], [-1.573, -0.908, 0.334], [-3.145, 1.816, 0.334], [-4.718, 4.54, 0.334], [-6.291, -3.632, 2.3], [-1.573, 4.54, 2.3], [-4.718, -0.908, 2.3], [-6.291, 1.816, 2.3], [-1.573, -0.908, 2.3], [-3.145, 1.816, 2.3], [-4.718, 4.54, 2.3], [-4.718, -2.724, 2.872], [-6.291, 0.0, 2.872], [-3.145, 0.0, 2.872], [-4.718, 2.724, 2.872], [0.0, 0.0, 2.872], [-1.573, 2.724, 2.872], [-3.145, 5.448, 2.872], [-4.724, -2.728, 4.776], [-6.289, 0.005, 4.777], [-3.141, -0.001, 4.776], [-4.718, 2.72, 4.776], [-0.006, -0.001, 4.778], [-1.576, 2.726, 4.775], [-3.148, 5.454, 4.777], [-6.298, -3.635, 5.427], [-1.575, 4.545, 5.415], [-4.715, -0.908, 5.406], [-6.296, 1.822, 5.428], [-1.571, -0.907, 5.427], [-3.143, 1.815, 5.415], [-4.719, 4.538, 5.416], [-3.138, -0.006, 7.946], [-4.705, -0.905, 7.391], [-3.136, 1.803, 7.405], [-6.302, -3.636, 7.407], [-4.724, 4.528, 7.386], [-1.573, 4.552, 7.384], [-6.298, 1.827, 7.407], [-6.286, 0.005, 7.932], [-4.711, 2.716, 7.946], [-4.722, -2.731, 7.931], [-1.572, 2.746, 7.952], [-7.858, 2.734, 8.002], [-3.158, 5.425, 7.955], [-1.566, -0.912, 7.443], [-6.241, -0.008, 9.812], [-4.651, 2.678, 9.837], [-4.736, -2.733, 9.813], [-1.6, 2.825, 9.842], [-7.87, 2.737, 9.955], [-3.211, 5.408, 9.846], [-1.706, -0.963, 10.83], [-4.607, -0.887, 10.517], [-4.767, 4.485, 10.65], [-1.576, 4.636, 10.667], [-6.188, 1.764, 10.875], [-3.087, 1.723, 10.58], [-6.343, -3.484, 10.892], [-3.836, -0.018, 12.72], [-6.175, -0.793, 12.838], [-4.552, 3.842, 12.978], [-1.36, 0.411, 13.086], [-4.302, -2.385, 12.852], [-1.509, 6.621, 12.986], [-2.245, 4.402, 13.006], [-2.924, 2.14, 12.992], [-6.855, 3.449, 13.087], [-5.342, 1.659, 14.447], [-6.912, -2.89, 14.488], [-3.735, 6.199, 14.513], [-5.807, 4.44, 14.943], [-7.387, -0.16, 14.932], [-2.804, 0.708, 14.92], [-3.237, 3.472, 15.447], [-4.807, -1.058, 15.341], [-7.946, 2.558, 15.45], [-1.664, 1.653, 16.882], [-4.797, 5.303, 16.948], [-6.362, 0.758, 16.934], [-7.152, -1.532, 16.898], [-2.458, -0.628, 16.924], [-5.593, 3.014, 16.939], [-5.595, -3.332, 16.882], [-2.453, 5.754, 16.932], [-4.046, 1.202, 16.936], [-3.245, 3.488, 18.321], [-4.822, -1.084, 18.332], [-7.971, 2.585, 18.37], [-6.864, -2.925, 18.829], [-3.776, 6.201, 18.923], [-5.321, 1.693, 18.942], [-5.852, 4.372, 19.402], [-7.432, -0.125, 19.336], [-2.754, 0.741, 19.347]]}, "structure_relaxed_in_r2scan": {"lattice_angstrom": [[-1.573, 8.172, 0.0], [-6.291, -5.448, 0.0], [-2.208, -5.813, 35.292]], "species": ["Cu", "Cu", "Cu", "Cu", "Cu", "Cu", "Cu", "Cu", "Cu", "Cu", "Cu", "Cu", "Cu", "Cu", "Zr", "Zr", "Zr", "N", "N", "N", "N", "N", "N", "N", "Ga", "Ga", "Ga", "Ga", "Ga", "Ga", "N", "N", "N", "N", "N", "N", "N", "Al", "Al", "Al", "Al", "Al", "Al", "Al", "N", "N", "N", "N", "N", "N", "N", "Ga", "Ga", "Ga", "Ga", "Ga", "Ga", "Ga", "N", "N", "N", "N", "N", "N", "N", "Al", "Al", "Al", "Al", "Al", "Al", "Al", "N", "N", "N", "N", "N", "N", "N", "Ga", "Ga", "Ga", "Ga", "Ga", "Ga", "Ga", "N", "N", "N", "N", "N", "N", "N", "Al", "Al", "Al", "Al", "Al", "Al", "Al", "N", "N", "N", "N", "N", "N", "N", "Ga", "Ga", "Ga", "Ga", "Ga", "Ga", "Ga", "Al", "N", "N", "N", "N", "N", "N", "Al", "Al", "Al", "Al", "Al", "Al", "N", "N", "N", "N", "N", "N", "N", "Zr", "Ga", "Ga", "Ga", "Zr", "Ga", "Zr", "Cu", "Cu", "Cu", "Cu", "Cu", "Cu", "Cu", "Cu", "Cu", "Cu", "Cu", "Cu", "Cu", "Cu", "Cu", "Zr", "Zr", "Zr", "Cu", "Cu", "Cu", "Cu", "Cu", "Cu", "Cu", "Cu", "Cu", "Cu", "Cu", "Cu", "Cu", "Cu", "Cu", "Zr", "Zr", "Zr"], "cartesian_positions_angstrom": [[-6.222, 3.394, -14.742], [-2.939, -0.15, -14.403], [-5.304, -0.649, -14.374], [-3.826, 3.886, -14.417], [-1.451, 4.303, -14.383], [-2.973, 6.162, -14.286], [-4.601, 1.636, -14.312], [-6.073, -2.985, -14.31], [-0.589, 0.229, -14.015], [-3.759, -2.346, -13.319], [-6.884, 1.009, -13.308], [-2.204, 2.133, -13.258], [-2.98, 4.682, -12.394], [-4.128, 0.28, -12.396], [-6.102, 3.456, -12.104], [-6.401, -1.658, -12.024], [-1.528, -0.854, -11.366], [-7.656, 2.797, -10.698], [-4.789, -2.746, -10.664], [-3.226, 0.085, -10.658], [-3.14, 5.416, -10.572], [-1.504, 2.775, -10.574], [-4.781, 2.787, -10.548], [-6.3, -0.094, -10.483], [-3.141, 1.886, -9.981], [-4.708, 4.624, -9.825], [-6.279, 1.718, -9.815], [-4.631, -0.909, -9.819], [-6.334, -3.682, -9.784], [-1.638, 4.583, -9.738], [-3.146, 1.83, -7.975], [-4.726, 4.555, -7.899], [-6.288, 1.8, -7.894], [-4.705, -0.92, -7.895], [-6.286, -3.641, -7.872], [-1.586, 4.536, -7.835], [-1.563, -0.903, -7.815], [-3.086, -0.005, -7.356], [-4.707, 2.722, -7.343], [-1.612, 8.132, -7.314], [-3.155, 5.516, -7.303], [-1.592, 2.708, -7.31], [-6.284, -0.011, -7.299], [-4.715, -2.726, -7.294], [-4.718, -2.721, -5.415], [-6.289, -0.005, -5.418], [-3.158, 0.016, -5.433], [-4.715, 2.725, -5.445], [0.019, 0.004, -5.409], [-1.574, 2.715, -5.424], [-3.151, 5.436, -5.402], [-6.289, -3.637, -4.756], [-1.578, 4.536, -4.76], [-4.709, -0.901, -4.758], [-6.284, 1.817, -4.76], [-1.576, -0.902, -4.785], [-3.151, 1.814, -4.76], [-4.717, 4.535, -4.757], [-6.291, -3.632, -2.798], [-1.573, 4.54, -2.798], [-4.718, -0.908, -2.798], [-6.291, 1.816, -2.798], [-1.573, -0.908, -2.798], [-3.145, 1.816, -2.798], [-4.718, 4.54, -2.798], [-4.718, -2.724, -2.226], [-6.291, 0.0, -2.226], [-3.145, 0.0, -2.226], [-4.718, 2.724, -2.226], [0.0, 0.0, -2.226], [-1.573, 2.724, -2.226], [-3.145, 5.448, -2.226], [-4.718, -2.724, -0.334], [-6.291, 0.0, -0.334], [-3.145, 0.0, -0.334], [-4.718, 2.724, -0.334], [0.0, 0.0, -0.334], [-1.573, 2.724, -0.334], [-3.145, 5.448, -0.334], [-6.291, -3.632, 0.334], [-1.573, 4.54, 0.334], [-4.718, -0.908, 0.334], [-6.291, 1.816, 0.334], [-1.573, -0.908, 0.334], [-3.145, 1.816, 0.334], [-4.718, 4.54, 0.334], [-6.291, -3.632, 2.3], [-1.573, 4.54, 2.3], [-4.718, -0.908, 2.3], [-6.291, 1.816, 2.3], [-1.573, -0.908, 2.3], [-3.145, 1.816, 2.3], [-4.718, 4.54, 2.3], [-4.718, -2.724, 2.872], [-6.291, 0.0, 2.872], [-3.145, 0.0, 2.872], [-4.718, 2.724, 2.872], [0.0, 0.0, 2.872], [-1.573, 2.724, 2.872], [-3.145, 5.448, 2.872], [-4.72, -2.725, 4.771], [-6.283, 0.002, 4.769], [-3.137, -0.002, 4.768], [-4.718, 2.72, 4.765], [0.0, -0.002, 4.768], [-1.569, 2.727, 4.765], [-3.146, 5.451, 4.768], [-6.294, -3.638, 5.433], [-1.569, 4.546, 5.421], [-4.709, -0.907, 5.426], [-6.292, 1.818, 5.435], [-1.568, -0.907, 5.436], [-3.141, 1.816, 5.416], [-4.718, 4.535, 5.422], [-3.123, 0.015, 7.97], [-4.693, -0.906, 7.398], [-3.132, 1.819, 7.378], [-6.3, -3.641, 7.398], [-4.721, 4.523, 7.378], [-1.568, 4.559, 7.377], [-6.29, 1.817, 7.4], [-6.276, -0.006, 7.959], [-4.705, 2.712, 7.96], [-4.716, -2.736, 7.949], [-1.57, 2.756, 7.953], [-7.855, 2.718, 8.01], [-3.158, 5.429, 7.963], [-1.565, -0.912, 7.419], [-6.231, -0.054, 9.832], [-4.64, 2.63, 9.841], [-4.735, -2.797, 9.812], [-1.599, 2.84, 9.827], [-7.847, 2.678, 9.929], [-3.227, 5.405, 9.837], [-1.745, -1.007, 10.892], [-4.652, -0.997, 10.647], [-4.761, 4.437, 10.66], [-1.587, 4.616, 10.681], [-6.187, 1.721, 10.879], [-3.048, 1.582, 10.472], [-6.384, -3.568, 10.822], [-3.875, -0.018, 12.769], [-6.237, -0.764, 12.864], [-4.609, 3.843, 12.981], [-1.387, 0.427, 13.089], [-4.418, -2.397, 12.87], [-1.51, 6.662, 13.01], [-2.31, 4.467, 12.992], [-2.918, 2.162, 12.939], [-6.902, 3.459, 13.064], [-5.374, 1.638, 14.379], [-6.926, -2.856, 14.434], [-3.78, 6.199, 14.447], [-5.86, 4.438, 14.945], [-7.43, -0.16, 14.94], [-2.836, 0.728, 14.903], [-3.254, 3.464, 15.395], [-4.838, -1.062, 15.362], [-7.97, 2.564, 15.456], [-1.697, 1.654, 16.882], [-4.831, 5.308, 16.937], [-6.388, 0.765, 16.933], [-7.192, -1.532, 16.905], [-2.496, -0.63, 16.898], [-5.621, 3.014, 16.939], [-5.629, -3.329, 16.883], [-2.491, 5.754, 16.92], [-4.076, 1.21, 16.914], [-3.31, 3.507, 18.301], [-4.88, -1.077, 18.374], [-8.021, 2.587, 18.389], [-6.889, -2.929, 18.84], [-3.81, 6.198, 18.92], [-5.329, 1.69, 18.949], [-5.882, 4.374, 19.376], [-7.455, -0.116, 19.31], [-2.786, 0.716, 19.305]]}}, {"contact_face": "(111)", "contact_strains_percent": [-0.4, -0.4], "area_angstrom2": 60.0, "formula": "Al28Cu46Ga32N63Zr11", "electron_barrier_eV": 1.77, "hole_barrier_eV": 2.41, "interface_energy_J_per_m2": 0.8, "rough_electron_barrier_at_the_opposite_face_eV": 2.22, "k_mesh": [4, 4, 1], "largest_force_eV_per_angstrom": 0.114, "relaxation_settled": true, "thickest_mixed_layer_angstrom": 0.0, "contact_atoms": 57, "contact_atoms_over_3.6_angstrom_from_the_semiconductors": 36, "structure_from_the_learned_potential": {"lattice_angstrom": [[-1.573, 8.172, 0.0], [-6.291, -5.448, 0.0], [0.344, 1.985, 35.336]], "species": ["Cu", "Cu", "Cu", "Cu", "Cu", "Cu", "Cu", "Cu", "Cu", "Cu", "Cu", "Cu", "Cu", "Cu", "Cu", "Zr", "Zr", "Zr", "N", "N", "N", "N", "N", "N", "N", "Ga", "Ga", "Ga", "Ga", "Ga", "Ga", "N", "N", "N", "N", "N", "N", "N", "Al", "Al", "Al", "Al", "Al", "Al", "Al", "N", "N", "N", "N", "N", "N", "N", "Ga", "Ga", "Ga", "Ga", "Ga", "Ga", "Ga", "N", "N", "N", "N", "N", "N", "N", "Al", "Al", "Al", "Al", "Al", "Al", "Al", "N", "N", "N", "N", "N", "N", "N", "Ga", "Ga", "Ga", "Ga", "Ga", "Ga", "Ga", "N", "N", "N", "N", "N", "N", "N", "Al", "Al", "Al", "Al", "Al", "Al", "Al", "N", "N", "N", "N", "N", "N", "N", "Ga", "Ga", "Ga", "Ga", "Ga", "Ga", "Ga", "N", "N", "N", "N", "N", "N", "N", "Al", "Al", "Al", "Al", "Al", "Al", "Al", "N", "N", "N", "N", "N", "N", "N", "Ga", "Ga", "Ga", "Ga", "Ga", "Zr", "Zr", "Cu", "Cu", "Cu", "Cu", "Cu", "Cu", "Cu", "Cu", "Cu", "Cu", "Cu", "Cu", "Cu", "Cu", "Cu", "Cu", "Zr", "Zr", "Zr", "Cu", "Cu", "Cu", "Cu", "Cu", "Cu", "Cu", "Cu", "Cu", "Cu", "Cu", "Cu", "Cu", "Cu", "Cu", "Zr", "Zr", "Zr"], "cartesian_positions_angstrom": [[-1.84, 4.135, -14.486], [-6.503, -3.208, -14.482], [-2.669, 1.78, -14.482], [-3.433, -0.461, -14.388], [-4.182, -2.747, -14.39], [-3.398, 5.919, -14.392], [-4.996, 1.334, -14.257], [-6.526, 3.172, -14.256], [-7.356, 0.928, -14.254], [-5.879, -0.82, -13.034], [-4.221, 3.487, -13.032], [-0.918, 0.047, -13.036], [-3.521, 0.823, -12.399], [-5.246, -3.465, -12.398], [-2.25, 5.354, -12.4], [-1.574, 2.723, -12.266], [-3.145, -1.817, -11.934], [-6.293, 1.812, -11.491], [-4.565, 2.758, -10.796], [-0.108, 0.114, -10.794], [-6.336, -0.156, -10.793], [-4.628, -2.735, -10.573], [-3.198, -0.076, -10.573], [-3.184, 5.528, -10.574], [-1.573, 2.722, -10.238], [-4.851, -0.865, -9.814], [-4.693, 4.398, -9.814], [-1.466, -0.817, -9.815], [-6.221, -3.683, -9.811], [-3.224, 1.777, -9.811], [-1.566, 4.625, -9.81], [-4.7, 4.523, -7.91], [-4.74, -0.916, -7.909], [-1.567, -0.886, -7.91], [-6.262, -3.648, -7.898], [-1.573, 4.571, -7.898], [-3.174, 1.798, -7.898], [-6.291, 1.816, -7.839], [-1.574, 2.723, -7.355], [-6.298, 0.066, -7.301], [-4.772, 2.685, -7.3], [-7.803, 2.697, -7.301], [-4.709, -2.733, -7.306], [-3.156, -0.005, -7.307], [-3.142, 5.458, -7.306], [-4.712, -2.726, -5.435], [-6.291, -0.012, -5.414], [-3.152, -0.005, -5.435], [-4.709, 2.731, -5.412], [-0.012, 0.006, -5.414], [-1.574, 2.724, -5.463], [-3.148, 5.456, -5.435], [-6.296, -3.63, -4.76], [-1.573, 4.536, -4.761], [-4.723, -0.91, -4.751], [-6.292, 1.816, -4.766], [-1.574, -0.902, -4.751], [-3.142, 1.82, -4.76], [-4.714, 4.538, -4.751], [-6.291, -3.632, -2.798], [-1.573, 4.54, -2.798], [-4.718, -0.908, -2.798], [-6.291, 1.816, -2.798], [-1.573, -0.908, -2.798], [-3.145, 1.816, -2.798], [-4.718, 4.54, -2.798], [-4.718, -2.724, -2.226], [-6.291, 0.0, -2.226], [-3.145, 0.0, -2.226], [-4.718, 2.724, -2.226], [0.0, 0.0, -2.226], [-1.573, 2.724, -2.226], [-3.145, 5.448, -2.226], [-4.718, -2.724, -0.334], [-6.291, 0.0, -0.334], [-3.145, 0.0, -0.334], [-4.718, 2.724, -0.334], [0.0, 0.0, -0.334], [-1.573, 2.724, -0.334], [-3.145, 5.448, -0.334], [-6.291, -3.632, 0.334], [-1.573, 4.54, 0.334], [-4.718, -0.908, 0.334], [-6.291, 1.816, 0.334], [-1.573, -0.908, 0.334], [-3.145, 1.816, 0.334], [-4.718, 4.54, 0.334], [-6.291, -3.632, 2.3], [-1.573, 4.54, 2.3], [-4.718, -0.908, 2.3], [-6.291, 1.816, 2.3], [-1.573, -0.908, 2.3], [-3.145, 1.816, 2.3], [-4.718, 4.54, 2.3], [-4.718, -2.724, 2.872], [-6.291, 0.0, 2.872], [-3.145, 0.0, 2.872], [-4.718, 2.724, 2.872], [0.0, 0.0, 2.872], [-1.573, 2.724, 2.872], [-3.145, 5.448, 2.872], [-4.719, -2.724, 4.775], [-6.292, 0.001, 4.77], [-3.143, 0.0, 4.774], [-4.721, 2.726, 4.776], [-0.004, -0.0, 4.772], [-1.575, 2.726, 4.771], [-3.147, 5.448, 4.775], [-6.295, -3.633, 5.42], [-1.572, 4.542, 5.423], [-4.719, -0.904, 5.419], [-6.295, 1.816, 5.423], [-1.572, -0.91, 5.429], [-3.146, 1.817, 5.421], [-4.718, 4.542, 5.427], [-6.3, -3.631, 7.391], [-1.568, 4.543, 7.397], [-6.298, 1.812, 7.396], [-4.717, -0.904, 7.392], [-3.146, 1.817, 7.397], [-1.568, -0.916, 7.41], [-4.717, 4.54, 7.418], [-4.733, -2.718, 7.932], [-4.727, 2.713, 7.938], [-3.143, -0.002, 7.944], [-1.576, 2.732, 7.95], [-3.132, 5.441, 7.965], [-6.288, -0.0, 7.956], [-6.288, -5.442, 7.964], [-4.784, -2.698, 9.828], [-4.737, 2.685, 9.847], [-1.602, 2.748, 9.854], [-3.134, -0.005, 9.85], [-7.847, 2.735, 9.865], [-6.264, -0.004, 9.869], [-3.109, 5.429, 9.902], [-1.533, -0.871, 10.588], [-3.158, 1.808, 10.573], [-4.683, -0.905, 10.62], [-6.347, -3.642, 10.645], [-6.305, 1.812, 10.666], [-4.795, 4.54, 10.757], [-1.479, 4.528, 10.937], [-2.893, 0.142, 12.432], [-4.476, 2.051, 12.869], [-0.429, 0.603, 12.923], [-5.966, -2.585, 12.911], [-2.837, 6.524, 13.005], [-2.064, 2.383, 12.98], [-5.249, -0.303, 13.017], [-6.78, 1.49, 13.054], [-3.617, -2.092, 13.079], [-3.531, 4.26, 13.141], [-5.945, 3.81, 14.514], [-1.236, 4.712, 14.467], [-2.794, 0.141, 14.815], [-5.402, 1.092, 14.986], [-3.861, 5.638, 15.036], [-0.69, 1.966, 14.955], [-3.333, 2.874, 15.502], [-1.747, 7.427, 15.516], [-4.922, -1.649, 15.52], [-2.534, 5.139, 16.989], [-5.67, -3.926, 16.999], [-4.109, 0.626, 17.014], [-0.964, 3.348, 16.963], [-5.69, 2.449, 17.011], [-2.548, -1.198, 17.037], [-6.483, 0.164, 16.978], [-4.912, 4.689, 17.024], [-1.749, 1.069, 17.0], [-3.316, 2.894, 18.441], [-1.762, 7.418, 18.449], [-4.911, -1.639, 18.451], [-1.224, 4.696, 18.931], [-5.955, 3.794, 19.022], [-2.801, 0.174, 18.966], [-5.409, 1.105, 19.463], [-3.885, 5.612, 19.466], [-0.688, 1.955, 19.46]]}, "structure_relaxed_in_r2scan": {"lattice_angstrom": [[-1.573, 8.172, 0.0], [-6.291, -5.448, 0.0], [0.348, 1.995, 35.392]], "species": ["Cu", "Cu", "Cu", "Cu", "Cu", "Cu", "Cu", "Cu", "Cu", "Cu", "Cu", "Cu", "Cu", "Cu", "Cu", "Zr", "Zr", "Zr", "N", "N", "N", "N", "N", "N", "N", "Ga", "Ga", "Ga", "Ga", "Ga", "Ga", "N", "N", "N", "N", "N", "N", "N", "Al", "Al", "Al", "Al", "Al", "Al", "Al", "N", "N", "N", "N", "N", "N", "N", "Ga", "Ga", "Ga", "Ga", "Ga", "Ga", "Ga", "N", "N", "N", "N", "N", "N", "N", "Al", "Al", "Al", "Al", "Al", "Al", "Al", "N", "N", "N", "N", "N", "N", "N", "Ga", "Ga", "Ga", "Ga", "Ga", "Ga", "Ga", "N", "N", "N", "N", "N", "N", "N", "Al", "Al", "Al", "Al", "Al", "Al", "Al", "N", "N", "N", "N", "N", "N", "N", "Ga", "Ga", "Ga", "Ga", "Ga", "Ga", "Ga", "N", "N", "N", "N", "N", "N", "N", "Al", "Al", "Al", "Al", "Al", "Al", "Al", "N", "N", "N", "N", "N", "N", "N", "Ga", "Ga", "Ga", "Ga", "Ga", "Zr", "Zr", "Cu", "Cu", "Cu", "Cu", "Cu", "Cu", "Cu", "Cu", "Cu", "Cu", "Cu", "Cu", "Cu", "Cu", "Cu", "Cu", "Zr", "Zr", "Zr", "Cu", "Cu", "Cu", "Cu", "Cu", "Cu", "Cu", "Cu", "Cu", "Cu", "Cu", "Cu", "Cu", "Cu", "Cu", "Zr", "Zr", "Zr"], "cartesian_positions_angstrom": [[-1.848, 4.136, -14.539], [-6.497, -3.212, -14.546], [-2.668, 1.769, -14.543], [-3.443, -0.461, -14.461], [-4.181, -2.756, -14.456], [-3.395, 5.921, -14.458], [-4.999, 1.324, -14.26], [-6.518, 3.164, -14.272], [-7.357, 0.931, -14.28], [-5.849, -0.871, -13.168], [-4.194, 3.514, -13.139], [-0.959, 0.041, -13.158], [-3.484, 0.795, -12.44], [-5.23, -3.444, -12.442], [-2.275, 5.349, -12.439], [-1.564, 2.714, -12.34], [-3.15, -1.818, -12.016], [-6.291, 1.816, -11.419], [-4.598, 2.756, -10.716], [-0.08, 0.089, -10.709], [-6.329, -0.112, -10.707], [-4.63, -2.731, -10.564], [-3.197, -0.071, -10.562], [-3.183, 5.53, -10.568], [-1.571, 2.724, -10.295], [-4.83, -0.874, -9.82], [-4.691, 4.429, -9.818], [-1.489, -0.827, -9.82], [-6.219, -3.667, -9.825], [-3.211, 1.774, -9.83], [-1.579, 4.62, -9.828], [-4.7, 4.53, -7.892], [-4.738, -0.918, -7.893], [-1.573, -0.886, -7.893], [-6.269, -3.64, -7.89], [-1.577, 4.564, -7.891], [-3.164, 1.802, -7.893], [-6.291, 1.817, -7.795], [-1.573, 2.724, -7.353], [-6.3, 0.059, -7.311], [-4.765, 2.688, -7.31], [-7.809, 2.702, -7.311], [-4.711, -2.733, -7.31], [-3.158, -0.001, -7.312], [-3.141, 5.46, -7.31], [-4.711, -2.727, -5.424], [-6.292, -0.017, -5.404], [-3.152, -0.004, -5.425], [-4.703, 2.732, -5.404], [-0.015, 0.009, -5.404], [-1.573, 2.724, -5.448], [-3.146, 5.456, -5.424], [-6.295, -3.629, -4.765], [-1.573, 4.536, -4.765], [-4.723, -0.911, -4.757], [-6.291, 1.816, -4.781], [-1.574, -0.902, -4.757], [-3.141, 1.818, -4.765], [-4.713, 4.538, -4.757], [-6.291, -3.632, -2.798], [-1.573, 4.54, -2.798], [-4.718, -0.908, -2.798], [-6.291, 1.816, -2.798], [-1.573, -0.908, -2.798], [-3.145, 1.816, -2.798], [-4.718, 4.54, -2.798], [-4.718, -2.724, -2.226], [-6.291, 0.0, -2.226], [-3.145, 0.0, -2.226], [-4.718, 2.724, -2.226], [0.0, 0.0, -2.226], [-1.573, 2.724, -2.226], [-3.145, 5.448, -2.226], [-4.718, -2.724, -0.334], [-6.291, 0.0, -0.334], [-3.145, 0.0, -0.334], [-4.718, 2.724, -0.334], [0.0, 0.0, -0.334], [-1.573, 2.724, -0.334], [-3.145, 5.448, -0.334], [-6.291, -3.632, 0.334], [-1.573, 4.54, 0.334], [-4.718, -0.908, 0.334], [-6.291, 1.816, 0.334], [-1.573, -0.908, 0.334], [-3.145, 1.816, 0.334], [-4.718, 4.54, 0.334], [-6.291, -3.632, 2.3], [-1.573, 4.54, 2.3], [-4.718, -0.908, 2.3], [-6.291, 1.816, 2.3], [-1.573, -0.908, 2.3], [-3.145, 1.816, 2.3], [-4.718, 4.54, 2.3], [-4.718, -2.724, 2.872], [-6.291, 0.0, 2.872], [-3.145, 0.0, 2.872], [-4.718, 2.724, 2.872], [0.0, 0.0, 2.872], [-1.573, 2.724, 2.872], [-3.145, 5.448, 2.872], [-4.714, -2.726, 4.768], [-6.286, -0.002, 4.762], [-3.138, -0.003, 4.767], [-4.716, 2.723, 4.768], [0.001, -0.002, 4.765], [-1.57, 2.723, 4.762], [-3.143, 5.447, 4.766], [-6.291, -3.635, 5.428], [-1.568, 4.539, 5.425], [-4.714, -0.908, 5.426], [-6.291, 1.813, 5.428], [-1.567, -0.912, 5.438], [-3.14, 1.814, 5.428], [-4.713, 4.539, 5.432], [-6.292, -3.634, 7.384], [-1.56, 4.538, 7.379], [-6.29, 1.809, 7.386], [-4.709, -0.906, 7.385], [-3.136, 1.811, 7.387], [-1.559, -0.917, 7.404], [-4.71, 4.537, 7.402], [-4.726, -2.72, 7.949], [-4.717, 2.705, 7.947], [-3.134, -0.005, 7.968], [-1.568, 2.729, 7.966], [-3.122, 5.437, 7.971], [-6.281, -0.005, 7.966], [-6.277, -5.444, 7.983], [-4.763, -2.703, 9.831], [-4.722, 2.68, 9.832], [-1.586, 2.755, 9.85], [-3.116, -0.016, 9.856], [-7.822, 2.737, 9.871], [-6.263, -0.01, 9.855], [-3.094, 5.414, 9.88], [-1.509, -0.88, 10.63], [-3.14, 1.81, 10.618], [-4.674, -0.914, 10.661], [-6.34, -3.645, 10.684], [-6.273, 1.793, 10.692], [-4.755, 4.532, 10.733], [-1.447, 4.522, 10.962], [-2.937, 0.126, 12.466], [-4.5, 2.064, 12.862], [-0.476, 0.615, 12.948], [-6.013, -2.57, 12.915], [-2.858, 6.506, 12.973], [-2.099, 2.387, 12.978], [-5.31, -0.3, 12.97], [-6.808, 1.522, 13.053], [-3.659, -2.116, 13.079], [-3.571, 4.259, 13.14], [-5.968, 3.807, 14.443], [-1.263, 4.713, 14.411], [-2.793, 0.151, 14.824], [-5.39, 1.094, 14.962], [-3.877, 5.65, 15.032], [-0.711, 1.978, 14.96], [-3.34, 2.884, 15.51], [-1.772, 7.424, 15.501], [-4.936, -1.626, 15.507], [-2.55, 5.142, 16.978], [-5.673, -3.908, 16.978], [-4.123, 0.634, 17.005], [-0.965, 3.356, 16.971], [-5.713, 2.454, 16.99], [-2.559, -1.189, 17.034], [-6.503, 0.173, 16.95], [-4.915, 4.685, 17.016], [-1.753, 1.07, 17.001], [-3.324, 2.892, 18.446], [-1.752, 7.434, 18.456], [-4.894, -1.647, 18.455], [-1.228, 4.719, 18.919], [-5.959, 3.803, 19.025], [-2.812, 0.179, 18.958], [-5.431, 1.11, 19.429], [-3.889, 5.619, 19.441], [-0.704, 1.969, 19.433]]}}], "notes_on_the_results": {"notes": ["the search could add or remove atoms at the chemical potentials given, as if from a reservoir, and the interface energy includes what that gained; had the two crystals been their only source, with pure elements left over or the alloy's proportions shifted, the same cells would give 1.10 J/m², or less if those elements reacted in turn"]}, "run_times": ["structure search with the learned potential PET-MAD, 2 runs (177 to 180 atoms): 1,086 to 1,345 s each on 16 vCPUs (AMD EPYC, Intel Xeon).", "r²SCAN relaxation in our DFT code, 2 runs (177 to 180 atoms): 336 to 353 s each on 16 vCPUs (AMD EPYC).", "r²SCAN single point in our DFT code (177 atoms): 1,341 s on 16 vCPUs (AMD EPYC).", "r²SCAN single point in our DFT code (180 atoms): 329 s on 16 vCPUs (Intel Xeon)."]}